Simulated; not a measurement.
{"formula": "Ca3InP3", "space_group": "Pnma", "property": "relaxed structure and formation energy", "method": {"name": "r²SCAN", "program": "dft", "known_error": "On compounds other than oxides and halides in our tests, it missed measured formation enthalpies by 0.06 eV per atom and volumes by 1.6% on average. Its competing phases and elements may have used one too. Put on one zero, their energies agreed within 0.13 meV per atom in nine of ten, but about one magnetic run in fifty ended in another state."}, "notes": ["A learned potential took the relaxation's first steps, and DFT finished it. No distortion of lower symmetry was looked for, except any that an order of spins or orbitals brings, so the crystal may be unstable against one.", "The hull is built from a list of measured and predicted phases of these elements, in the same method. Most of those were relaxed by a learned potential and then loosely by DFT, which in a few left the potential's cell as it was.", "A label such as Ca1 counts that element's sites, in the structure's order.", "Our list of phases has no other structure of this formula, so none was compared.", "The gap in r²SCAN is typically 20 to 30% too narrow, by our tests."], "structure": {"cell": {"a": 12.064, "b": 4.145, "c": 13.512}, "sites": [["Ca", "4c", 0.0665, 0.25, 0.1016], ["Ca", "4c", 0.2698, 0.25, 0.2896], ["Ca", "4c", 0.3471, 0.25, 0.0053], ["In", "4c", 0.0508, 0.25, 0.7], ["P", "4c", 0.0511, 0.25, 0.367], ["P", "4c", 0.1028, 0.25, 0.8865], ["P", "4c", 0.2526, 0.25, 0.6287]], "relaxed_in": "r²SCAN", "before_relaxation": {"source": "a calculated one from the Materials Project", "space_group": "Pnma", "cell": {"a": 12.065, "b": 4.152, "c": 13.525}, "sites": [["Ca", "4c", 0.0653, 0.25, 0.1021], ["Ca", "4c", 0.269, 0.25, 0.2891], ["Ca", "4c", 0.3461, 0.25, 0.0046], ["In", "4c", 0.0517, 0.25, 0.6998], ["P", "4c", 0.05, 0.25, 0.367], ["P", "4c", 0.1041, 0.25, 0.8864], ["P", "4c", 0.2535, 0.25, 0.6284]]}}, "values": {"formation_energy_eV_per_atom": -1.164, "energy_above_hull_meV_per_atom": 0, "cohesive_energy_eV_per_atom": 3.85, "band_gap_eV": 1.31, "gap_is_direct": true, "least_direct_gap_eV": 1.31, "density_g_per_cm3": 3.22, "volume_Å3_per_atom": 24.13, "magnetic_order": "none", "dimensions_of_bonding": 3, "is_polar": false, "nearest_neighbours_Å": {"In–P": 2.57, "Ca–P": 2.84}, "neighbours": {"Ca1": "6 P (5 at 2.91 to 3.03 and 1 at 3.59 Å) and 2 Ca at 3.53 and 3.63 Å [CaP₆ octahedron, uneven bonds, angles 85 to 99°]", "Ca2": "5 P (1 at 2.84, 2 at 2.89 and 2 at 3.02 Å) and 2 In at 3.23 Å", "Ca3": "6 P at 2.92 to 3.36 Å [CaP₆ octahedron, uneven bonds, angles 85 to 93°]", "In": "4 P (2 at 2.57, 1 at 2.60 and 1 at 2.62 Å) and 2 Ca at 3.23 Å [InP₄ tetrahedron, angles 98 to 117°]", "P1": "2 In at 2.57 Å (107° apart) and 5 Ca (4 at 2.84 to 3.05 and 1 at 3.59 Å)", "P2": "1 In at 2.60 Å and 6 Ca (5 at 2.89 to 2.94 and 1 at 3.36 Å)", "P3": "1 In at 2.62 Å and 6 Ca (2 at 2.92, 2 at 3.02 and 2 at 3.03 Å)"}, "lowest_mixture_of_other_formulas": [{"formula": "Ca11InP9", "space_group": "Iba2", "share_of_atoms": 0.6, "formation_energy_eV_per_atom": -1.294, "structure_is_by_analogy": true}, {"formula": "Ca3In2P4", "space_group": "Pnnm", "share_of_atoms": 0.257, "formation_energy_eV_per_atom": -1.016, "structure_is_by_analogy": true}, {"formula": "CaIn2P2", "space_group": "P6_3/mmc", "share_of_atoms": 0.143, "formation_energy_eV_per_atom": -0.779, "structure_is_from": "the Materials Project"}], "energy_above_that_mixture_meV_per_atom": -15}, "measured": ["Measured: density 3.25 g/cm³ (orthorhombic, X-ray density)."], "notes_on_the_results": {"notes": ["Through its 6 P, Ca1 shares faces with 2 Ca, edges with 5 Ca and 2 In, and corners with 13 Ca (Ca–P–Ca 122 to 155°) and 3 In. Through its 5 P, Ca2 shares a face with 1 Ca, edges with 6 Ca and 2 In, and corners with 9 Ca (Ca–P–Ca 122 to 167°) and 2 In. Through its 6 P, Ca3 shares a face with 1 Ca, edges with 7 Ca and 3 In, and corners with 10 Ca (Ca–P–Ca 126 to 167°) and 3 In. Through its 4 P, In shares edges with 7 Ca, and corners with 8 Ca and 2 In (In–P–In 107°).", "The formation energy is relative to fcc Ca, tetragonal In and black P (measured enthalpies usually start from red P or else from white P, which lies higher).", "The relaxed crystal is itself among the listed phases, one from the Materials Project, and the Materials Project or the COD lists a sample in its space group.", "No moments survive from a start with parallel spins.", "The band gap is direct, at Γ."]}, "run_times": {"relaxation_and_ground_state": ["r²SCAN single point, 2 runs (28 atoms): 25 s (81 k-points) and 27 s (20 k-points, spin-polarised) on 4 vCPUs (AMD EPYC).", "r²SCAN relaxation (28 atoms, 20 k-points, 5 steps): 45 s on 4 vCPUs (Intel Xeon 6975P-C).", "r²SCAN single point with band energies, 2 runs (28 atoms, 20 k-points): 52 s (bands at 5 k-points) and 1.7 min (bands at 60 k-points) on 4 vCPUs.", "Together these used 17 vCPU-minutes."]}}